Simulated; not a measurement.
{"formula": "Co2HfAl", "space_group": "Fm-3m", "property": "phonon spectrum", "method": {"name": "harmonic phonons by finite displacements in r²SCAN", "program": "The DFT code for the forces and phonopy 4.13 for the interpolation, with our own scripts for the force constants and sums", "known_error": "In our tests on crystals that r²SCAN makes magnetic metals, the highest optical frequency at Γ, without any longitudinal shift, was typically 4% from the measured one and at worst 19% (12 crystals), but it gave a stable ferromagnet (hcp Co) a large imaginary mode in two programs."}, "notes": ["The force constants are from frozen waves at 10 distinct wavevectors, on a superlattice that is at least 11 Å across.", "Its magnetic state has less symmetry than its space group, as has any distortion that comes with it, which can split modes, and where it makes two kinds of one named point, the softer is listed.", "The electrons are smeared by 0.15 eV, which weakens any anomaly that comes from the Fermi surface.", "The sums over the modes are given whether or not the crystal survives to each temperature, and leave out anharmonicity, thermal expansion, the electrons' part and the spins' part.", "The k-points can move a metal's low modes far: in our tests a denser mesh raised one by half in one metal, and made a large imaginary one real in another.", "The spectrum is that of this magnetic state, and weak moments that the real metal lacks could hide an instability.", "An instability that the Fermi surface causes between the calculated wavevectors could be missed, as could a weak one to a uniform strain.", "The Debye temperature is that of a Debye spectrum with the same mean frequency, and can lie far from the usual one, which rests on the sound waves.", "The dispersion's lines are in the reciprocal axes of the conventional cell, and run from Γ up to the wave that doubles the primitive cell. A point with * is interpolated, which is least sure for the lowest branches, and can make a real mode imaginary. The moments make some equivalent directions unlike. Each line is only one of those, and its indices don't say which.", "The values leave out spin–orbit coupling.", "The remaining notes are on the crystal's structure and ground state.", "r²SCAN can give a metal moments that are too large, or that the real one lacks, and can choose the wrong order."], "caution": "The crystal's structure or ground state is in some doubt; see the notes after the results.", "structure": {"cell": {"a": 6.029}, "sites": [["Co", "8c", 0.25, 0.25, 0.25], ["Hf", "4a", 0, 0, 0], ["Al", "4b", 0.5, 0.5, 0.5]], "relaxed_in": "r²SCAN", "starting_structure": "a calculated one from the Materials Project"}, "values": {"has_imaginary_modes": false, "highest_frequency_cm-1": 346, "optical_frequencies_at_gamma_cm-1": [217, 217, 218, 221, 221, 228, 297, 297, 316], "frequencies_at_zone_boundary_cm-1": {"L": [103, 114, 157, 186, 195, 213, 216, 220, 233, 298, 300, 317], "X": [117, 117, 137, 206, 206, 207, 207, 224, 236, 305, 305, 346]}, "dispersion_cm-1": {"(ζ, 0, 0)": {"ζ = 0": [0, 0, 0, 217, 217, 218, 221, 221, 228, 297, 297, 316], "ζ = 1/4*": [45, 47, 69, 212, 212, 216, 217, 221, 228, 297, 302, 317], "ζ = 1/2": [84, 88, 122, 202, 203, 209, 214, 219, 225, 298, 317, 320], "ζ = 3/4*": [113, 113, 140, 199, 199, 215, 216, 220, 221, 299, 323, 325], "ζ = 1": [121, 123, 137, 198, 202, 212, 215, 227, 227, 300, 324, 325]}, "(ζ, ζ, 0)": {"ζ = 0": [0, 0, 0, 217, 217, 218, 221, 221, 228, 297, 297, 316], "ζ = 1/4*": [54, 62, 99, 206, 209, 212, 214, 221, 231, 298, 303, 318], "ζ = 1/2": [92, 111, 137, 202, 204, 207, 207, 220, 232, 298, 305, 323], "ζ = 3/4*": [114, 124, 133, 204, 205, 207, 212, 221, 234, 302, 306, 336], "ζ = 1": [117, 117, 137, 206, 206, 207, 207, 224, 236, 305, 305, 346]}, "(ζ, ζ, ζ)": {"ζ = 0": [0, 0, 0, 217, 217, 218, 221, 221, 228, 297, 297, 316], "ζ = 1/8*": [37, 41, 64, 212, 213, 216, 221, 223, 229, 297, 299, 317], "ζ = 1/4*": [69, 76, 117, 202, 205, 210, 219, 222, 232, 298, 301, 318], "ζ = 3/8*": [93, 103, 148, 191, 200, 209, 217, 220, 234, 298, 301, 318], "ζ = 1/2": [103, 114, 157, 186, 195, 213, 216, 220, 233, 298, 300, 317]}}, "density_of_states": {"bin_width_cm-1": 20, "percent_of_modes": [0, 0, 1, 1, 3, 9, 8, 2, 0, 5, 29, 16, 0, 0, 7, 13, 5, 0]}, "mean_frequency_cm-1": 213, "mean_frequency_by_element_cm-1": {"Co": 205, "Hf": 143, "Al": 297}, "debye_temperature_of_the_mean_frequency_K": 408, "widest_gap_cm-1": 61, "branch_groups": [{"branches": 3, "range_cm-1": [0, 157], "kinetic_energy_percent": {"Hf": 76, "Co": 21}}, {"branches": 6, "range_cm-1": [186, 236], "kinetic_energy_percent": {"Co": 86, "Hf": 10}}, {"branches": 3, "range_cm-1": [297, 346], "kinetic_energy_percent": {"Al": 90}}], "zero_point_energy_meV_per_atom": 39.6, "vibrational_free_energy_meV_per_atom": {"50 K": 39, "100 K": 37, "200 K": 24, "298 K": 1, "600 K": -113, "1000 K": -322}, "vibrational_entropy_J_per_K_mol_atoms": {"50 K": 1.4, "100 K": 6.8, "200 K": 18.5, "298 K": 27.1, "600 K": 43.7, "1000 K": 56.2}, "isochoric_heat_capacity_J_per_K_mol_atoms": {"50 K": 3.9, "100 K": 12.5, "200 K": 20.4, "298 K": 22.7, "600 K": 24.4, "1000 K": 24.7}, "isochoric_specific_heat_at_298_K_J_per_g_K": 0.281, "mean_on_site_force_constant_N_per_m": {"Co": 152, "Hf": 247, "Al": 143}, "rms_displacement_along_one_axis_at_298_K_Å": {"Co": 0.064, "Hf": 0.055, "Al": 0.067}, "rms_displacement_along_one_axis_at_0_K_Å": {"Co": 0.039, "Hf": 0.027, "Al": 0.047}}, "ground_state": {"method": "r²SCAN", "program": "dft", "energy_above_hull_meV_per_atom": 0, "magnetic_order": "antiferromagnetic"}, "notes_on_the_results": {"notes": ["The zone's boundary is listed only where a wave doubles the cell. The softest mode there has 70% of its kinetic energy on Hf and 30% on Co, and moves the atoms mostly across the wavevector. Hf moves furthest.", "The forces are those of its calculated antiferromagnetic order at 0 K.", "The remaining notes are on the crystal's structure and ground state.", "In its magnetic order, a distortion strains the crystal by up to 2.1%, which is averaged out in the structure that is given."]}, "run_times": {"this_property": ["r²SCAN single point, 29 runs (spin-polarised): from 28 s (8 atoms, 1,536 k-points) to 14 min (32 atoms, 384 k-points) on 16 vCPUs, summing to 2.3 h.", "phonopy, phonon spectrum and thermal properties from given force constants (4 atoms): 2 s on 4 vCPUs (AMD EPYC).", "phonopy, phonon density of states from given force constants (4 atoms): 1 s on 4 vCPUs (AMD EPYC).", "phonopy, phonon dispersion from given force constants (4 atoms): 2 s on 4 vCPUs (AMD EPYC).", "Together these used 37 vCPU-hours."]}}